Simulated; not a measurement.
{"material": "amorphous La₁O₁.₂₉N₀.₁₄ on GaN", "family": "amorphous insulators on GaN and silicon carbide", "design": {"channel": "GaN", "host": "La", "guest": null, "share": 0.3, "nitrogen": 0.1}, "what": "one periodic stack of partly crystallised La₁O₁.₂₉N₀.₁₄ and GaN(0001), with two interfaces", "formula": "Ga120La40H18N126O60", "method": "Quenched from the melt with the learned potential PET-MAD, and partly relaxed in r²SCAN with the channel's inner planes held. The barriers use this stack's line-up, HSE06 edges for the channel, and dielectric-dependent PBE0 edges for the vibrating glass. The channel is two mirrored halves, whose backs are capped with hydrogen and face each other across a gap.", "check_against_measurements": {"summary": "Barriers for holes were compared with 18 photoemission values from three groups, mostly of simple oxides on GaN. A change of insulator within one group's values was 0.63 eV off, against 1.03 eV for predicting no change, but among the metal oxides alone it was hardly better than predicting no change. Barriers for electrons failed the same check (1.6 eV off, no better than no change), and oxynitrides, the interface's own dipole and the other properties are unchecked.", "properties": {"barrier for holes": {"bar": "missed, with an error in a change of 0.63 eV, where 0.5 was allowed and predicting no change gives 1.03", "least_change_taken_as_resolved": "0.65 eV"}}, "failed": {"barrier for electrons": "an error in a change of 1.63 eV, against a bar of 0.50 and 1.60 for predicting no change"}}, "known_limit": "Against 12 measured cases on GaN and SiC, ten of this method's conduction edges were within about 0.8 eV, as often high as low. MgO's was about 3 eV too low, and that of an oxide of Al and Ti 1.5 eV too high. So a change in the barrier for electrons between insulators was no better than predicting none.", "caveats": ["By our own rule, a cell is partly crystallised if its cations' strongest Bragg peak is over half a perfect crystal's. Glassy ones have 0.15 to 0.4 of it, and some lie between.", "The hybrid's gaps of these glasses can miss those of real films by about 2 eV either way. Silica's is 9.9 eV against a measured 8.9 (Afanas'ev and Stesmans, 2000), and MgO's barriers on GaN are 2.3 eV for holes and 0.1 for electrons, against a measured 1.2 and 2.8 (Supardan and colleagues, 2019)."], "caution": "Some of these results are doubtful; see the notes after them.", "against_photoemission": "This very pair wasn't compared. In the check's La₂O₃ on GaN, the barrier for holes is 0.97 eV below one group's measured value. Nitrogen moves the valence edge, and this design may miss by another amount.", "quench_ps": 14.4, "partly_crystallised": true, "strongest_bragg_peak_of_the_cations": 0.568, "barriers_ev": {"electrons": 1.268, "holes": -0.504}, "r2scan_gap_at_one_k_point_ev": 1.303, "largest_force_left_ev_angstrom": 0.184, "structure_from_learned_potential": {"lattice_angstrom": [[9.567, 5.524, 0.0], [-9.567, 5.524, 0.0], [0.0, 0.0, 49.899]], "sites_fractional": [["Ga", 0.9993, 0.4973, 0.5651], ["Ga", 0.1682, 0.8349, 0.5548], ["Ga", 0.9902, 0.9972, 0.5639], ["Ga", 0.1612, 0.3309, 0.5605], ["Ga", 0.3573, 0.6628, 0.5616], ["Ga", 0.3354, 0.1749, 0.5668], ["Ga", 0.5013, 0.5162, 0.5612], ["Ga", 0.6474, 0.8141, 0.5609], ["Ga", 0.4864, 0.9864, 0.5616], ["Ga", 0.6664, 0.3411, 0.5617], ["Ga", 0.8335, 0.6649, 0.5612], ["Ga", 0.8191, 0.1584, 0.5644], ["N", 0.1755, 0.6663, 0.553], ["N", 0.3311, 0.0064, 0.5492], ["N", 0.1615, 0.1614, 0.5509], ["N", 0.3259, 0.4912, 0.5466], ["N", 0.4983, 0.8348, 0.5463], ["N", 0.4979, 0.3416, 0.5506], ["N", 0.6734, 0.6664, 0.5467], ["N", 0.8207, 0.9916, 0.551], ["N", 0.6548, 0.163, 0.5509], ["N", 0.8396, 0.5019, 0.5494], ["N", 1.0, 0.8343, 0.5496], ["N", 0.989, 0.3275, 0.5505], ["Ga", 0.1678, 0.6638, 0.5102], ["Ga", 0.3357, 0.0039, 0.5096], ["Ga", 0.1668, 0.1657, 0.5112], ["Ga", 0.3327, 0.4985, 0.5088], ["Ga", 0.5003, 0.834, 0.5085], ["Ga", 0.4991, 0.3344, 0.511], ["Ga", 0.6672, 0.6664, 0.5088], ["Ga", 0.8315, 0.9992, 0.511], ["Ga", 0.6657, 0.1662, 0.511], ["Ga", 0.8342, 0.5, 0.5103], ["Ga", 0.9977, 0.8339, 0.5095], ["Ga", 0.998, 0.3322, 0.5109], ["N", 0.0, 0.5, 0.4974], ["N", 0.1667, 0.8333, 0.4974], ["N", 0.0, 0.0, 0.4974], ["N", 0.1667, 0.3333, 0.4974], ["N", 0.3333, 0.6667, 0.4974], ["N", 0.3333, 0.1667, 0.4974], ["N", 0.5, 0.5, 0.4974], ["N", 0.6667, 0.8333, 0.4974], ["N", 0.5, 0.0, 0.4974], ["N", 0.6667, 0.3333, 0.4974], ["N", 0.8333, 0.6667, 0.4974], ["N", 0.8333, 0.1667, 0.4974], ["Ga", 0.0, 0.5, 0.4582], ["Ga", 0.1667, 0.8333, 0.4582], ["Ga", 0.0, 0.0, 0.4582], ["Ga", 0.1667, 0.3333, 0.4582], ["Ga", 0.3333, 0.6667, 0.4582], ["Ga", 0.3333, 0.1667, 0.4582], ["Ga", 0.5, 0.5, 0.4582], ["Ga", 0.6667, 0.8333, 0.4582], ["Ga", 0.5, 0.0, 0.4582], ["Ga", 0.6667, 0.3333, 0.4582], ["Ga", 0.8333, 0.6667, 0.4582], ["Ga", 0.8333, 0.1667, 0.4582], ["N", 0.1667, 0.6667, 0.4454], ["N", 0.3333, 1.0, 0.4454], ["N", 0.1667, 0.1667, 0.4454], ["N", 0.3333, 0.5, 0.4454], ["N", 0.5, 0.8333, 0.4454], ["N", 0.5, 0.3333, 0.4454], ["N", 0.6667, 0.6667, 0.4454], ["N", 0.8333, 1.0, 0.4454], ["N", 0.6667, 0.1667, 0.4454], ["N", 0.8333, 0.5, 0.4454], ["N", 0.0, 0.8333, 0.4454], ["N", 1.0, 0.3333, 0.4454], ["Ga", 0.1667, 0.6667, 0.4061], ["Ga", 0.3333, 1.0, 0.4061], ["Ga", 0.1667, 0.1667, 0.4061], ["Ga", 0.3333, 0.5, 0.4061], ["Ga", 0.5, 0.8333, 0.4061], ["Ga", 0.5, 0.3333, 0.4061], ["Ga", 0.6667, 0.6667, 0.4061], ["Ga", 0.8333, 1.0, 0.4061], ["Ga", 0.6667, 0.1667, 0.4061], ["Ga", 0.8333, 0.5, 0.4061], ["Ga", 0.0, 0.8333, 0.4061], ["Ga", 1.0, 0.3333, 0.4061], ["N", 0.0, 0.5, 0.3933], ["N", 0.1667, 0.8333, 0.3933], ["N", 0.0, 0.0, 0.3933], ["N", 0.1667, 0.3333, 0.3933], ["N", 0.3333, 0.6667, 0.3933], ["N", 0.3333, 0.1667, 0.3933], ["N", 0.5, 0.5, 0.3933], ["N", 0.6667, 0.8333, 0.3933], ["N", 0.5, 0.0, 0.3933], ["N", 0.6667, 0.3333, 0.3933], ["N", 0.8333, 0.6667, 0.3933], ["N", 0.8333, 0.1667, 0.3933], ["Ga", 0.0, 0.5, 0.3541], ["Ga", 0.1667, 0.8333, 0.3541], ["Ga", 0.0, 0.0, 0.3541], ["Ga", 0.1667, 0.3333, 0.3541], ["Ga", 0.3333, 0.6667, 0.3541], ["Ga", 0.3333, 0.1667, 0.3541], ["Ga", 0.5, 0.5, 0.3541], ["Ga", 0.6667, 0.8333, 0.3541], ["Ga", 0.5, 0.0, 0.3541], ["Ga", 0.6667, 0.3333, 0.3541], ["Ga", 0.8333, 0.6667, 0.3541], ["Ga", 0.8333, 0.1667, 0.3541], ["N", 0.1667, 0.6667, 0.3413], ["N", 0.3333, 1.0, 0.3413], ["N", 0.1667, 0.1667, 0.3413], ["N", 0.3333, 0.5, 0.3413], ["N", 0.5, 0.8333, 0.3413], ["N", 0.5, 0.3333, 0.3413], ["N", 0.6667, 0.6667, 0.3413], ["N", 0.8333, 1.0, 0.3413], ["N", 0.6667, 0.1667, 0.3413], ["N", 0.8333, 0.5, 0.3413], ["N", 0.0, 0.8333, 0.3413], ["N", 1.0, 0.3333, 0.3413], ["H", 0.3333, 1.0, 0.3208], ["H", 0.1667, 0.1667, 0.3208], ["H", 0.3333, 0.5, 0.3208], ["H", 0.5, 0.8333, 0.3208], ["H", 0.6667, 0.6667, 0.3208], ["H", 0.6667, 0.1667, 0.3208], ["H", 0.8333, 0.5, 0.3208], ["H", 0.0, 0.8333, 0.3208], ["H", 1.0, 0.3333, 0.3208], ["Ga", 0.9954, 0.4973, 0.9995], ["Ga", 0.1701, 0.8371, 0.0126], ["Ga", 0.01, 0.0036, 0.9971], ["Ga", 0.1712, 0.331, 0.998], ["Ga", 0.329, 0.664, 0.9988], ["Ga", 0.3383, 0.1639, 0.9984], ["Ga", 0.5049, 0.5004, 0.9981], ["Ga", 0.6716, 0.8349, 0.9996], ["Ga", 0.4972, 0.9901, 0.9986], ["Ga", 0.6684, 0.3317, 0.9992], ["Ga", 0.8422, 0.6697, 0.9997], ["Ga", 0.835, 0.1651, 0.0072], ["N", 0.1639, 0.6641, 0.0138], ["N", 0.3404, 0.0018, 0.0143], ["N", 0.1722, 0.1669, 0.0121], ["N", 0.3357, 0.5, 0.0114], ["N", 0.4997, 0.8269, 0.0126], ["N", 0.5025, 0.3331, 0.0121], ["N", 0.6724, 0.6675, 0.0118], ["N", 0.841, 0.0006, 0.0127], ["N", 0.6647, 0.1611, 0.0125], ["N", 0.8329, 0.4988, 0.0132], ["N", 0.002, 0.8378, 0.0141], ["N", 0.0036, 0.3342, 0.0122], ["Ga", 0.1668, 0.6627, 0.0534], ["Ga", 0.3384, 0.005, 0.0536], ["Ga", 0.1675, 0.1666, 0.0512], ["Ga", 0.3344, 0.4998, 0.0511], ["Ga", 0.4998, 0.8323, 0.0516], ["Ga", 0.5003, 0.3341, 0.0513], ["Ga", 0.6665, 0.6659, 0.0514], ["Ga", 0.8343, 0.998, 0.0525], ["Ga", 0.6647, 0.1664, 0.0524], ["Ga", 0.8329, 0.4998, 0.0519], ["Ga", 0.996, 0.8338, 0.0534], ["Ga", 0.0028, 0.3351, 0.0525], ["N", 0.0, 0.5, 0.0649], ["N", 0.1667, 0.8333, 0.0649], ["N", 0.0, 0.0, 0.0649], ["N", 0.1667, 0.3333, 0.0649], ["N", 0.3333, 0.6667, 0.0649], ["N", 0.3333, 0.1667, 0.0649], ["N", 0.5, 0.5, 0.0649], ["N", 0.6667, 0.8333, 0.0649], ["N", 0.5, 0.0, 0.0649], ["N", 0.6667, 0.3333, 0.0649], ["N", 0.8333, 0.6667, 0.0649], ["N", 0.8333, 0.1667, 0.0649], ["Ga", 0.0, 0.5, 0.1041], ["Ga", 0.1667, 0.8333, 0.1041], ["Ga", 0.0, 0.0, 0.1041], ["Ga", 0.1667, 0.3333, 0.1041], ["Ga", 0.3333, 0.6667, 0.1041], ["Ga", 0.3333, 0.1667, 0.1041], ["Ga", 0.5, 0.5, 0.1041], ["Ga", 0.6667, 0.8333, 0.1041], ["Ga", 0.5, 0.0, 0.1041], ["Ga", 0.6667, 0.3333, 0.1041], ["Ga", 0.8333, 0.6667, 0.1041], ["Ga", 0.8333, 0.1667, 0.1041], ["N", 0.1667, 0.6667, 0.1169], ["N", 0.3333, 1.0, 0.1169], ["N", 0.1667, 0.1667, 0.1169], ["N", 0.3333, 0.5, 0.1169], ["N", 0.5, 0.8333, 0.1169], ["N", 0.5, 0.3333, 0.1169], ["N", 0.6667, 0.6667, 0.1169], ["N", 0.8333, 1.0, 0.1169], ["N", 0.6667, 0.1667, 0.1169], ["N", 0.8333, 0.5, 0.1169], ["N", 0.0, 0.8333, 0.1169], ["N", 1.0, 0.3333, 0.1169], ["Ga", 0.1667, 0.6667, 0.1561], ["Ga", 0.3333, 1.0, 0.1561], ["Ga", 0.1667, 0.1667, 0.1561], ["Ga", 0.3333, 0.5, 0.1561], ["Ga", 0.5, 0.8333, 0.1561], ["Ga", 0.5, 0.3333, 0.1561], ["Ga", 0.6667, 0.6667, 0.1561], ["Ga", 0.8333, 1.0, 0.1561], ["Ga", 0.6667, 0.1667, 0.1561], ["Ga", 0.8333, 0.5, 0.1561], ["Ga", 0.0, 0.8333, 0.1561], ["Ga", 1.0, 0.3333, 0.1561], ["N", 0.0, 0.5, 0.169], ["N", 0.1667, 0.8333, 0.169], ["N", 0.0, 0.0, 0.169], ["N", 0.1667, 0.3333, 0.169], ["N", 0.3333, 0.6667, 0.169], ["N", 0.3333, 0.1667, 0.169], ["N", 0.5, 0.5, 0.169], ["N", 0.6667, 0.8333, 0.169], ["N", 0.5, 0.0, 0.169], ["N", 0.6667, 0.3333, 0.169], ["N", 0.8333, 0.6667, 0.169], ["N", 0.8333, 0.1667, 0.169], ["Ga", 0.0, 0.5, 0.2082], ["Ga", 0.1667, 0.8333, 0.2082], ["Ga", 0.0, 0.0, 0.2082], ["Ga", 0.1667, 0.3333, 0.2082], ["Ga", 0.3333, 0.6667, 0.2082], ["Ga", 0.3333, 0.1667, 0.2082], ["Ga", 0.5, 0.5, 0.2082], ["Ga", 0.6667, 0.8333, 0.2082], ["Ga", 0.5, 0.0, 0.2082], ["Ga", 0.6667, 0.3333, 0.2082], ["Ga", 0.8333, 0.6667, 0.2082], ["Ga", 0.8333, 0.1667, 0.2082], ["N", 0.1667, 0.6667, 0.221], ["N", 0.3333, 1.0, 0.221], ["N", 0.1667, 0.1667, 0.221], ["N", 0.3333, 0.5, 0.221], ["N", 0.5, 0.8333, 0.221], ["N", 0.5, 0.3333, 0.221], ["N", 0.6667, 0.6667, 0.221], ["N", 0.8333, 1.0, 0.221], ["N", 0.6667, 0.1667, 0.221], ["N", 0.8333, 0.5, 0.221], ["N", 0.0, 0.8333, 0.221], ["N", 1.0, 0.3333, 0.221], ["H", 0.3333, 1.0, 0.2415], ["H", 0.1667, 0.1667, 0.2415], ["H", 0.3333, 0.5, 0.2415], ["H", 0.5, 0.8333, 0.2415], ["H", 0.6667, 0.6667, 0.2415], ["H", 0.6667, 0.1667, 0.2415], ["H", 0.8333, 0.5, 0.2415], ["H", 0.0, 0.8333, 0.2415], ["H", 1.0, 0.3333, 0.2415], ["O", 0.0056, 0.517, 0.9631], ["La", 0.955, 0.7575, 0.8087], ["La", 0.1299, 0.7531, 0.9518], ["O", 0.1823, 0.8333, 0.6434], ["O", 0.4333, 0.3375, 0.7682], ["O", 0.2411, 0.2215, 0.8914], ["La", 0.1582, 0.1896, 0.6938], ["O", 0.5793, 0.3109, 0.9096], ["La", 0.3301, 0.2905, 0.9352], ["O", 0.961, 0.9757, 0.6006], ["O", 0.798, 0.1524, 0.6015], ["O", 0.5195, 0.5053, 0.9607], ["O", 0.8349, 0.4375, 0.8546], ["La", 0.3656, 0.4114, 0.6245], ["O", 0.7187, 0.7174, 0.9142], ["O", 0.5806, 0.6637, 0.7253], ["O", 0.2698, 0.5587, 0.6443], ["La", 0.3572, 0.4773, 0.7488], ["N", 0.1497, 0.2188, 0.6477], ["O", 0.021, 0.9978, 0.9609], ["O", 0.6874, 0.3286, 0.963], ["O", 0.0079, 0.3134, 0.7022], ["O", 0.0646, 0.6139, 0.8038], ["La", 0.5681, 0.1522, 0.6177], ["La", 0.8575, 0.3694, 0.8113], ["N", 0.354, 0.1833, 0.6046], ["O", 0.3456, 0.4288, 0.6996], ["N", 0.926, 0.201, 0.8216], ["O", 0.9733, 0.7688, 0.8563], ["O", 0.2403, 0.5923, 0.7603], ["La", 0.9976, 0.2916, 0.6258], ["O", 0.1684, 0.3233, 0.9613], ["La", 0.7602, 0.7425, 0.8687], ["La", 0.4905, 0.7203, 0.9372], ["La", 0.7257, 0.9752, 0.8131], ["O", 0.1019, 0.659, 0.913], ["O", 0.7241, 0.2859, 0.6508], ["La", 0.1865, 0.5301, 0.6873], ["O", 0.7131, 0.4653, 0.7127], ["La", 0.1542, 0.0325, 0.8628], ["La", 0.7974, 0.3286, 0.6937], ["O", 0.3346, 0.5082, 0.9139], ["O", 0.6835, 0.3599, 0.5983], ["O", 0.8717, 0.3675, 0.76], ["La", 0.4001, 0.9568, 0.7215], ["La", 0.4598, 0.8938, 0.8671], ["La", 0.0604, 0.7882, 0.6847], ["La", 0.5321, 0.4674, 0.81], ["O", 0.513, 0.633, 0.7824], ["La", 0.1443, 0.2264, 0.8066], ["O", 0.3018, 0.4508, 0.818], ["O", 0.0157, 0.5181, 0.6029], ["O", 0.971, 0.0273, 0.7212], ["La", 0.3223, 0.6617, 0.8057], ["O", 0.7706, 0.9686, 0.7694], ["N", 0.2321, 0.0098, 0.7045], ["O", 0.6496, 0.1257, 0.8602], ["O", 0.0773, 0.4094, 0.8812], ["La", 0.5876, 0.3021, 0.8649], ["O", 0.3481, 0.0027, 0.761], ["O", 0.9873, 0.535, 0.6687], ["O", 0.8929, 0.9862, 0.879], ["O", 0.5951, 0.5469, 0.6425], ["O", 0.1274, 0.2408, 0.7603], ["La", 0.8586, 0.9642, 0.9309], ["O", 0.4797, 0.9649, 0.9627], ["La", 0.9007, 0.164, 0.7434], ["O", 0.2907, 0.6644, 0.9626], ["O", 0.3477, 0.2243, 0.8329], ["La", 0.8784, 0.1939, 0.8734], ["La", 0.077, 0.6227, 0.8674], ["O", 0.4376, 0.9264, 0.5973], ["La", 0.7317, 0.7447, 0.7597], ["N", 0.293, 0.9446, 0.8554], ["La", 0.7143, 0.5242, 0.9378], ["La", 0.1415, 0.0181, 0.751], ["La", 0.3095, 0.4472, 0.8698], ["La", 0.8307, 0.5235, 0.6309], ["O", 0.8922, 0.6884, 0.9638], ["O", 0.9854, 0.7833, 0.7572], ["O", 0.1743, 0.3644, 0.5967], ["La", 0.2491, 0.7112, 0.6177], ["O", 0.5636, 0.5114, 0.8575], ["O", 0.8598, 0.1894, 0.9221], ["O", 0.6124, 0.2585, 0.8033], ["O", 0.8239, 0.6724, 0.5979], ["La", 0.7447, 0.7826, 0.6227], ["La", 0.3832, 0.0538, 0.8099], ["La", 0.6285, 0.3227, 0.7561], ["O", 0.1927, 0.7155, 0.711], ["O", 0.4857, 0.8969, 0.8164], ["La", 0.5939, 0.5517, 0.6899], ["O", 0.7483, 0.5544, 0.784], ["N", 0.5013, 0.6613, 0.5881], ["La", 0.1508, 0.026, 0.6268], ["O", 0.125, 0.9967, 0.8028], ["O", 0.5591, 0.9115, 0.9095], ["O", 0.3498, 0.144, 0.9626], ["O", 0.6892, 0.8596, 0.9635], ["La", 0.6155, 0.1339, 0.9343], ["O", 0.3016, 0.6545, 0.8545], ["La", 0.0874, 0.4252, 0.931], ["O", 0.6298, 0.1539, 0.722], ["O", 0.8678, 0.7561, 0.6563], ["O", 0.7661, 0.7912, 0.82], ["La", 0.0443, 0.6019, 0.7546]]}, "structure_after_r2scan": {"lattice_angstrom": [[9.567, 5.524, 0.0], [-9.567, 5.524, 0.0], [0.0, 0.0, 49.899]], "sites_fractional": [["Ga", 0.0008, 0.5014, 0.5648], ["Ga", 0.1694, 0.8361, 0.5549], ["Ga", 0.9908, 0.9982, 0.564], ["Ga", 0.1633, 0.3351, 0.561], ["Ga", 0.3579, 0.6631, 0.5618], ["Ga", 0.3345, 0.1762, 0.5669], ["Ga", 0.5034, 0.5186, 0.5613], ["Ga", 0.648, 0.8149, 0.5613], ["Ga", 0.4888, 0.9888, 0.5622], ["Ga", 0.6675, 0.3408, 0.5623], ["Ga", 0.8319, 0.6656, 0.5614], ["Ga", 0.8205, 0.161, 0.5658], ["N", 0.1771, 0.6681, 0.5521], ["N", 0.3324, 0.0077, 0.5494], ["N", 0.1615, 0.1641, 0.551], ["N", 0.3283, 0.4927, 0.5464], ["N", 0.4989, 0.8362, 0.5466], ["N", 0.4996, 0.3428, 0.5508], ["N", 0.6737, 0.6685, 0.5464], ["N", 0.8212, 0.9937, 0.5513], ["N", 0.6569, 0.1642, 0.551], ["N", 0.8389, 0.5029, 0.5493], ["N", 0.0002, 0.8344, 0.5496], ["N", 0.9904, 0.3298, 0.5508], ["Ga", 0.1682, 0.6641, 0.5105], ["Ga", 0.336, 0.0042, 0.51], ["Ga", 0.1668, 0.1663, 0.5115], ["Ga", 0.3329, 0.4987, 0.5088], ["Ga", 0.5004, 0.8342, 0.5089], ["Ga", 0.4994, 0.3349, 0.5113], ["Ga", 0.6671, 0.6667, 0.5088], ["Ga", 0.831, 0.9994, 0.5115], ["Ga", 0.666, 0.1663, 0.5114], ["Ga", 0.834, 0.5001, 0.5105], ["Ga", 0.9976, 0.8337, 0.5098], ["Ga", 0.9978, 0.3322, 0.5113], ["N", 0.0, 0.5, 0.4974], ["N", 0.1667, 0.8333, 0.4974], ["N", 0.0, 0.0, 0.4974], ["N", 0.1667, 0.3333, 0.4974], ["N", 0.3333, 0.6667, 0.4974], ["N", 0.3333, 0.1667, 0.4974], ["N", 0.5, 0.5, 0.4974], ["N", 0.6667, 0.8333, 0.4974], ["N", 0.5, 0.0, 0.4974], ["N", 0.6667, 0.3333, 0.4974], ["N", 0.8333, 0.6667, 0.4974], ["N", 0.8333, 0.1667, 0.4974], ["Ga", 0.0, 0.5, 0.4582], ["Ga", 0.1667, 0.8333, 0.4582], ["Ga", 0.0, 0.0, 0.4582], ["Ga", 0.1667, 0.3333, 0.4582], ["Ga", 0.3333, 0.6667, 0.4582], ["Ga", 0.3333, 0.1667, 0.4582], ["Ga", 0.5, 0.5, 0.4582], ["Ga", 0.6667, 0.8333, 0.4582], ["Ga", 0.5, 0.0, 0.4582], ["Ga", 0.6667, 0.3333, 0.4582], ["Ga", 0.8333, 0.6667, 0.4582], ["Ga", 0.8333, 0.1667, 0.4582], ["N", 0.1667, 0.6667, 0.4454], ["N", 0.3333, 1.0, 0.4454], ["N", 0.1667, 0.1667, 0.4454], ["N", 0.3333, 0.5, 0.4454], ["N", 0.5, 0.8333, 0.4454], ["N", 0.5, 0.3333, 0.4454], ["N", 0.6667, 0.6667, 0.4454], ["N", 0.8333, 1.0, 0.4454], ["N", 0.6667, 0.1667, 0.4454], ["N", 0.8333, 0.5, 0.4454], ["N", 0.0, 0.8333, 0.4454], ["N", 1.0, 0.3333, 0.4454], ["Ga", 0.1667, 0.6667, 0.4061], ["Ga", 0.3333, 1.0, 0.4061], ["Ga", 0.1667, 0.1667, 0.4061], ["Ga", 0.3333, 0.5, 0.4061], ["Ga", 0.5, 0.8333, 0.4061], ["Ga", 0.5, 0.3333, 0.4061], ["Ga", 0.6667, 0.6667, 0.4061], ["Ga", 0.8333, 1.0, 0.4061], ["Ga", 0.6667, 0.1667, 0.4061], ["Ga", 0.8333, 0.5, 0.4061], ["Ga", 0.0, 0.8333, 0.4061], ["Ga", 1.0, 0.3333, 0.4061], ["N", 0.0, 0.5, 0.3933], ["N", 0.1667, 0.8333, 0.3933], ["N", 0.0, 0.0, 0.3933], ["N", 0.1667, 0.3333, 0.3933], ["N", 0.3333, 0.6667, 0.3933], ["N", 0.3333, 0.1667, 0.3933], ["N", 0.5, 0.5, 0.3933], ["N", 0.6667, 0.8333, 0.3933], ["N", 0.5, 0.0, 0.3933], ["N", 0.6667, 0.3333, 0.3933], ["N", 0.8333, 0.6667, 0.3933], ["N", 0.8333, 0.1667, 0.3933], ["Ga", 0.0, 0.5, 0.3541], ["Ga", 0.1667, 0.8333, 0.3541], ["Ga", 0.0, 0.0, 0.3541], ["Ga", 0.1667, 0.3333, 0.3541], ["Ga", 0.3333, 0.6667, 0.3541], ["Ga", 0.3333, 0.1667, 0.3541], ["Ga", 0.5, 0.5, 0.3541], ["Ga", 0.6667, 0.8333, 0.3541], ["Ga", 0.5, 0.0, 0.3541], ["Ga", 0.6667, 0.3333, 0.3541], ["Ga", 0.8333, 0.6667, 0.3541], ["Ga", 0.8333, 0.1667, 0.3541], ["N", 0.1667, 0.6667, 0.3413], ["N", 0.3333, 1.0, 0.3413], ["N", 0.1667, 0.1667, 0.3413], ["N", 0.3333, 0.5, 0.3413], ["N", 0.5, 0.8333, 0.3413], ["N", 0.5, 0.3333, 0.3413], ["N", 0.6667, 0.6667, 0.3413], ["N", 0.8333, 1.0, 0.3413], ["N", 0.6667, 0.1667, 0.3413], ["N", 0.8333, 0.5, 0.3413], ["N", 0.0, 0.8333, 0.3413], ["N", 1.0, 0.3333, 0.3413], ["H", 0.3333, 1.0, 0.3208], ["H", 0.1667, 0.1667, 0.3208], ["H", 0.3333, 0.5, 0.3208], ["H", 0.5, 0.8333, 0.3208], ["H", 0.6667, 0.6667, 0.3208], ["H", 0.6667, 0.1667, 0.3208], ["H", 0.8333, 0.5, 0.3208], ["H", 0.0, 0.8333, 0.3208], ["H", 1.0, 0.3333, 0.3208], ["Ga", 0.995, 0.4969, 0.9994], ["Ga", 0.1701, 0.8374, 0.0114], ["Ga", 0.01, 0.0039, 0.997], ["Ga", 0.1709, 0.3321, 0.9979], ["Ga", 0.3297, 0.6667, 0.9985], ["Ga", 0.3368, 0.164, 0.998], ["Ga", 0.5029, 0.4994, 0.9982], ["Ga", 0.6694, 0.833, 0.9995], ["Ga", 0.5007, 0.9937, 0.9982], ["Ga", 0.6682, 0.3297, 0.9989], ["Ga", 0.841, 0.6698, 0.0], ["Ga", 0.8349, 0.1654, 0.0063], ["N", 0.1635, 0.6644, 0.0138], ["N", 0.3406, 0.0017, 0.0139], ["N", 0.1714, 0.1676, 0.0123], ["N", 0.3352, 0.5015, 0.0115], ["N", 0.5, 0.8288, 0.0127], ["N", 0.5024, 0.3325, 0.0121], ["N", 0.6711, 0.6664, 0.0122], ["N", 0.8398, 0.0002, 0.0124], ["N", 0.666, 0.1623, 0.0131], ["N", 0.8324, 0.4982, 0.0133], ["N", 0.0023, 0.838, 0.0143], ["N", 0.0033, 0.3341, 0.0124], ["Ga", 0.1667, 0.6632, 0.053], ["Ga", 0.3383, 0.0047, 0.053], ["Ga", 0.1674, 0.1669, 0.051], ["Ga", 0.3343, 0.5001, 0.0508], ["Ga", 0.4998, 0.8325, 0.0513], ["Ga", 0.5004, 0.3339, 0.051], ["Ga", 0.6662, 0.6657, 0.0512], ["Ga", 0.8342, 0.9982, 0.052], ["Ga", 0.665, 0.1664, 0.0523], ["Ga", 0.8326, 0.4995, 0.0517], ["Ga", 0.9966, 0.8339, 0.0532], ["Ga", 0.0025, 0.3348, 0.0521], ["N", 0.0, 0.5, 0.0649], ["N", 0.1667, 0.8333, 0.0649], ["N", 0.0, 0.0, 0.0649], ["N", 0.1667, 0.3333, 0.0649], ["N", 0.3333, 0.6667, 0.0649], ["N", 0.3333, 0.1667, 0.0649], ["N", 0.5, 0.5, 0.0649], ["N", 0.6667, 0.8333, 0.0649], ["N", 0.5, 0.0, 0.0649], ["N", 0.6667, 0.3333, 0.0649], ["N", 0.8333, 0.6667, 0.0649], ["N", 0.8333, 0.1667, 0.0649], ["Ga", 0.0, 0.5, 0.1041], ["Ga", 0.1667, 0.8333, 0.1041], ["Ga", 0.0, 0.0, 0.1041], ["Ga", 0.1667, 0.3333, 0.1041], ["Ga", 0.3333, 0.6667, 0.1041], ["Ga", 0.3333, 0.1667, 0.1041], ["Ga", 0.5, 0.5, 0.1041], ["Ga", 0.6667, 0.8333, 0.1041], ["Ga", 0.5, 0.0, 0.1041], ["Ga", 0.6667, 0.3333, 0.1041], ["Ga", 0.8333, 0.6667, 0.1041], ["Ga", 0.8333, 0.1667, 0.1041], ["N", 0.1667, 0.6667, 0.1169], ["N", 0.3333, 1.0, 0.1169], ["N", 0.1667, 0.1667, 0.1169], ["N", 0.3333, 0.5, 0.1169], ["N", 0.5, 0.8333, 0.1169], ["N", 0.5, 0.3333, 0.1169], ["N", 0.6667, 0.6667, 0.1169], ["N", 0.8333, 1.0, 0.1169], ["N", 0.6667, 0.1667, 0.1169], ["N", 0.8333, 0.5, 0.1169], ["N", 0.0, 0.8333, 0.1169], ["N", 1.0, 0.3333, 0.1169], ["Ga", 0.1667, 0.6667, 0.1561], ["Ga", 0.3333, 1.0, 0.1561], ["Ga", 0.1667, 0.1667, 0.1561], ["Ga", 0.3333, 0.5, 0.1561], ["Ga", 0.5, 0.8333, 0.1561], ["Ga", 0.5, 0.3333, 0.1561], ["Ga", 0.6667, 0.6667, 0.1561], ["Ga", 0.8333, 1.0, 0.1561], ["Ga", 0.6667, 0.1667, 0.1561], ["Ga", 0.8333, 0.5, 0.1561], ["Ga", 0.0, 0.8333, 0.1561], ["Ga", 1.0, 0.3333, 0.1561], ["N", 0.0, 0.5, 0.169], ["N", 0.1667, 0.8333, 0.169], ["N", 0.0, 0.0, 0.169], ["N", 0.1667, 0.3333, 0.169], ["N", 0.3333, 0.6667, 0.169], ["N", 0.3333, 0.1667, 0.169], ["N", 0.5, 0.5, 0.169], ["N", 0.6667, 0.8333, 0.169], ["N", 0.5, 0.0, 0.169], ["N", 0.6667, 0.3333, 0.169], ["N", 0.8333, 0.6667, 0.169], ["N", 0.8333, 0.1667, 0.169], ["Ga", 0.0, 0.5, 0.2082], ["Ga", 0.1667, 0.8333, 0.2082], ["Ga", 0.0, 0.0, 0.2082], ["Ga", 0.1667, 0.3333, 0.2082], ["Ga", 0.3333, 0.6667, 0.2082], ["Ga", 0.3333, 0.1667, 0.2082], ["Ga", 0.5, 0.5, 0.2082], ["Ga", 0.6667, 0.8333, 0.2082], ["Ga", 0.5, 0.0, 0.2082], ["Ga", 0.6667, 0.3333, 0.2082], ["Ga", 0.8333, 0.6667, 0.2082], ["Ga", 0.8333, 0.1667, 0.2082], ["N", 0.1667, 0.6667, 0.221], ["N", 0.3333, 1.0, 0.221], ["N", 0.1667, 0.1667, 0.221], ["N", 0.3333, 0.5, 0.221], ["N", 0.5, 0.8333, 0.221], ["N", 0.5, 0.3333, 0.221], ["N", 0.6667, 0.6667, 0.221], ["N", 0.8333, 1.0, 0.221], ["N", 0.6667, 0.1667, 0.221], ["N", 0.8333, 0.5, 0.221], ["N", 0.0, 0.8333, 0.221], ["N", 1.0, 0.3333, 0.221], ["H", 0.3333, 1.0, 0.2415], ["H", 0.1667, 0.1667, 0.2415], ["H", 0.3333, 0.5, 0.2415], ["H", 0.5, 0.8333, 0.2415], ["H", 0.6667, 0.6667, 0.2415], ["H", 0.6667, 0.1667, 0.2415], ["H", 0.8333, 0.5, 0.2415], ["H", 0.0, 0.8333, 0.2415], ["H", 1.0, 0.3333, 0.2415], ["O", 0.006, 0.5115, 0.9633], ["La", 0.9532, 0.7554, 0.8076], ["La", 0.1205, 0.7461, 0.9506], ["O", 0.2025, 0.8495, 0.6452], ["O", 0.4449, 0.3593, 0.7687], ["O", 0.2028, 0.2218, 0.8922], ["La", 0.1408, 0.185, 0.6946], ["O", 0.5553, 0.3131, 0.9114], ["La", 0.3237, 0.2869, 0.9341], ["O", 0.9628, 0.9752, 0.6004], ["O", 0.8056, 0.1629, 0.6027], ["O", 0.5122, 0.5001, 0.9611], ["O", 0.8118, 0.483, 0.8518], ["La", 0.3683, 0.4242, 0.6249], ["O", 0.7111, 0.702, 0.9147], ["O", 0.5771, 0.6445, 0.7204], ["O", 0.287, 0.5739, 0.6448], ["La", 0.3561, 0.487, 0.7501], ["N", 0.1485, 0.232, 0.6479], ["O", 0.0204, 0.9929, 0.9612], ["O", 0.6889, 0.3213, 0.963], ["O", 0.9979, 0.3103, 0.7052], ["O", 0.0532, 0.6049, 0.8039], ["La", 0.5475, 0.1553, 0.6198], ["La", 0.842, 0.3583, 0.8153], ["N", 0.3494, 0.1846, 0.6047], ["O", 0.3254, 0.4147, 0.7017], ["N", 0.9056, 0.1763, 0.8231], ["O", 0.0069, 0.7889, 0.8535], ["O", 0.2341, 0.6037, 0.7595], ["La", 0.0053, 0.3132, 0.6263], ["O", 0.1668, 0.3259, 0.9616], ["La", 0.7696, 0.708, 0.8699], ["La", 0.4863, 0.7101, 0.9356], ["La", 0.7173, 0.9412, 0.8107], ["O", 0.0685, 0.6456, 0.9123], ["O", 0.6673, 0.3036, 0.6552], ["La", 0.182, 0.5242, 0.687], ["O", 0.7277, 0.4638, 0.716], ["La", 0.1525, 0.0383, 0.8638], ["La", 0.7886, 0.3187, 0.6933], ["O", 0.3195, 0.5036, 0.913], ["O", 0.6824, 0.3564, 0.5987], ["O", 0.8554, 0.3443, 0.7657], ["La", 0.3994, 0.9612, 0.7224], ["La", 0.47, 0.9091, 0.8664], ["La", 0.0681, 0.8048, 0.6862], ["La", 0.5466, 0.501, 0.8098], ["O", 0.5325, 0.6651, 0.78], ["La", 0.1357, 0.2312, 0.8058], ["O", 0.2997, 0.4659, 0.8123], ["O", 0.0176, 0.5329, 0.6017], ["O", 0.9598, 0.0122, 0.7201], ["La", 0.3121, 0.6739, 0.8049], ["O", 0.809, 0.9538, 0.7704], ["N", 0.238, 0.0199, 0.704], ["O", 0.6659, 0.1536, 0.8711], ["O", 0.0547, 0.4006, 0.8792], ["La", 0.558, 0.2907, 0.8663], ["O", 0.3727, 0.0413, 0.7608], ["O", 0.9814, 0.4887, 0.6617], ["O", 0.8913, 0.957, 0.8813], ["O", 0.5999, 0.5628, 0.6453], ["O", 0.1256, 0.2386, 0.7584], ["La", 0.8539, 0.9476, 0.9311], ["O", 0.4989, 0.9821, 0.9625], ["La", 0.8903, 0.155, 0.7446], ["O", 0.296, 0.6768, 0.9627], ["O", 0.3126, 0.2337, 0.8343], ["La", 0.8814, 0.1669, 0.8743], ["La", 0.0608, 0.6113, 0.8666], ["O", 0.44, 0.9324, 0.5977], ["La", 0.7431, 0.7336, 0.7525], ["N", 0.3552, 0.0255, 0.8604], ["La", 0.7074, 0.5152, 0.939], ["La", 0.1396, 0.0211, 0.7516], ["La", 0.2984, 0.4474, 0.8681], ["La", 0.826, 0.5241, 0.6309], ["O", 0.8902, 0.6858, 0.9646], ["O", 0.9977, 0.7817, 0.7549], ["O", 0.185, 0.387, 0.5963], ["La", 0.2492, 0.7175, 0.6189], ["O", 0.5396, 0.5115, 0.8584], ["O", 0.8621, 0.1784, 0.9234], ["O", 0.6024, 0.2721, 0.8075], ["O", 0.8073, 0.6664, 0.5975], ["La", 0.7453, 0.7863, 0.6246], ["La", 0.3811, 0.073, 0.8107], ["La", 0.6226, 0.3163, 0.7581], ["O", 0.1796, 0.7081, 0.7088], ["O", 0.4884, 0.9129, 0.8165], ["La", 0.5626, 0.4953, 0.6906], ["O", 0.7535, 0.5578, 0.7805], ["N", 0.5026, 0.6617, 0.5882], ["La", 0.1453, 0.0301, 0.6283], ["O", 0.1283, 0.9979, 0.8011], ["O", 0.5566, 0.9036, 0.9088], ["O", 0.3388, 0.1419, 0.9626], ["O", 0.682, 0.8454, 0.9635], ["La", 0.6182, 0.1326, 0.9308], ["O", 0.2903, 0.6644, 0.8533], ["La", 0.0759, 0.4126, 0.9298], ["O", 0.6399, 0.1408, 0.7225], ["O", 0.9004, 0.775, 0.6517], ["O", 0.7496, 0.7562, 0.8237], ["La", 0.0221, 0.581, 0.7546]]}, "definitions": "The barrier for holes is the channel's valence edge less the insulator's, and that for electrons is the insulator's conduction edge less the channel's. By our own rule, the glass's valence edge passes over one filled level for every 20 anions, which in oxides usually puts it 0.2 to 0.7 eV under the highest, and with nitrogen can put it further. Its conduction edge passes over up to as many empty levels that are spread over fewer than ten atoms.", "notes_on_the_results": {"caveats": ["Half or more of this design's stacks partly crystallised, so its mean barriers aren't those of a wholly amorphous insulator."]}, "run_times": ["r²SCAN and HSE06 on the channel's crystal (4 atoms): 11 s on 16 vCPUs (Intel Xeon).", "melt, quench and vibrations of the glass with PET-MAD, 6 runs (90 atoms): 1,530 to 3,086 s each on 4 vCPUs (AMD EPYC).", "r²SCAN relaxation of the glass in the DFT code, 6 runs (90 atoms): 169 to 448 s each on 16 vCPUs (AMD EPYC, Intel Xeon).", "levels of the glass in the DFT code, once with HSE06 and twice with dielectric-dependent PBE0, 6 runs (90 atoms): 265 to 980 s each on 16 vCPUs (AMD EPYC, Intel Xeon).", "melt and quench of the insulator on the channel with PET-MAD, 10 runs (274 atoms): 891 to 1,240 s each on 16 vCPUs (Intel Xeon).", "r²SCAN relaxation of the stack in the DFT code, 10 runs (364 atoms): 626 to 1,572 s each on 16 vCPUs (Intel Xeon)."]}